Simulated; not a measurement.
{"formula": "Mg2AgAu4Al", "space_group": "R-3m", "property": "Mössbauer parameters", "of": {"nucleus": "197Au"}, "method": {"name": "r²SCAN", "program": "dft", "known_error": "Those of linear gold(I) were 11 to 38% too small, and those of square-planar gold(III) up to 1.9 mm/s off, most of all where the measured one is near zero."}, "notes": ["Spin–orbit coupling is left out, which can move the gradients at and beside Au. In our tests it moved some heavy elements' by next to nothing, and Bi's in Bi₂Se₃ by over half.", "The line was fitted to shifts from −1.47 to +2.45 mm/s, so one outside that range may be further off."], "caution": "Some of these results are doubtful; see the notes after them.", "values": {"sites": {"Au1": {"isomer_shift_mm_per_s": null, "quadrupole_splitting_mm_per_s": 0.06, "Vzz_1e21_V_per_m2": 0.58, "asymmetry": 0, "Vzz_axis": "along c (along its bonds to Ag and Mg)"}, "Au2": {"isomer_shift_mm_per_s": null, "quadrupole_splitting_mm_per_s": -0.08, "Vzz_1e21_V_per_m2": -0.72, "asymmetry": 0, "Vzz_axis": "along c (along its bonds to Al and Mg)"}}}, "structure": {"cell": {"a": 4.576, "c": 22.545}, "sites": [["Mg", "6c", 0, 0, 0.2555], ["Ag", "3a", 0, 0, 0], ["Au", "6c", 0, 0, 0.1314], ["Au", "6c", 0, 0, 0.3834], ["Al", "3b", 0, 0, 0.5]], "relaxed_in": "r²SCAN", "starting_structure": "a calculated one from the Alexandria database"}, "ground_state": {"method": "r²SCAN", "program": "dft", "energy_above_hull_meV_per_atom": 1, "magnetic_order": "none"}, "notes_on_the_results": {"notes": ["The parameters are for atoms at rest. Velocities are for the γ ray of 77.3 keV. The splitting has the sign of eQVzz, for the ground level's tabulated quadrupole moment Q of +547 mb (Stone, IAEA, INDC(NDS)-0833, 2021). A site's number counts its element's sites in the structure's order.", "At Au1 the isomer shift comes out as +2.70 mm/s.", "At Au1, a coarser mesh of k-points changes the quadrupole splitting by 0.01 mm/s.", "At Au2 the isomer shift comes out as +3.76 mm/s.", "At Au2, a coarser mesh of k-points changes the quadrupole splitting by 0.02 mm/s.", "By Löwdin's projections in the DFT code, Au1's d orbitals hold 9.74 electrons, and dxy + dx²−y² − (dxz + dyz)/2 − dz² is −0.04, with z along the axis of Vzz; Au2's d orbitals hold 9.79 electrons, and dxy + dx²−y² − (dxz + dyz)/2 − dz² is +0.04, with z along the axis of Vzz. These counts move charge from anions to cations, so they compare only between sites with like neighbours, and to about 0.03 electron. A positive imbalance makes Vzz more positive, but uneven p orbitals, which aren't counted, often outweigh it.", "The isomer shift is against a source in Pt, from the density at the nucleus by a straight line that is fitted to the measured shifts of 12 sites. It misses those by nearly a fifth of their range, so the shift isn't given as a value."]}, "run_times": {"this_property": ["r²SCAN single point with electric field gradients (8 atoms, 2,916 k-points): 1.9 min on 4 vCPUs (Intel Xeon).", "r²SCAN single point with electric field gradients on a coarser k-mesh as a check (8 atoms, 1,372 k-points): 39 s on 4 vCPUs (Intel Xeon).", "r²SCAN single point (8 atoms, 864 k-points): 21 s on 4 vCPUs (AMD EPYC).", "Together these used 12 vCPU-minutes."]}}